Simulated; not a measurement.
{"formula": "CaY5Ag4", "space_group": "P4/mmm", "property": "Bader charges", "method": {"name": "r²SCAN, with Bader's analysis of the density", "program": "our DFT code", "known_error": "In our tests on over 100 crystals, our DFT code's and VASP's mean charges of an element differed by 0.01 e in the median, and by about 0.3 e at most, in perchlorates, where our DFT code's match a calculation with all the electrons."}, "notes": ["Sites are numbered by element in the order of the structure's list, and are given only where an element's atoms differ by 0.05 e or more.", "A Bader charge is not an oxidation state: in a salt it's usually smaller, and in an alloy it also counts how the atoms share the space.", "Our own script averages the atoms' charges, and gives any maximum of the density on a bond between two like atoms of a non-metal or metalloid to those atoms.", "Electrons between the atoms, as in an electride, count as an atom's unless the density has a maximum there."], "structure": {"cell": {"a": 3.632, "c": 20.246}, "sites": [["Ca", "1a", 0, 0, 0], ["Y", "1d", 0.5, 0.5, 0.5], ["Y", "2h", 0.5, 0.5, 0.1449], ["Y", "2h", 0.5, 0.5, 0.3211], ["Ag", "2g", 0, 0, 0.2301], ["Ag", "2g", 0, 0, 0.4112]], "relaxed_in": "r²SCAN", "starting_structure": "a calculated one from the Alexandria database"}, "values": {"mean_charges_e": {"Ca": 1.1, "Y": 1.18, "Ag": -1.76}, "charges_of_unlike_sites_e": {"Y1": 1.59, "Y2": 0.57, "Y3": 1.6, "Ag1": -1.9, "Ag2": -1.61}, "mean_basin_volumes_Å3": {"Ca": 20.1, "Y": 23.5, "Ag": 32.3}}, "ground_state": {"method": "r²SCAN", "program": "our DFT code", "energy_above_hull_meV_per_atom": 41, "magnetic_order": "none"}, "run_times": {"this_property": ["Our DFT code, r²SCAN single point with Bader charges (10 atoms, 392 k-points): 30 s on 4 vCPUs (AMD EPYC)."]}}